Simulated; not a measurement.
{"formula": "Sc2SiO5", "space_group": "C2/c", "property": "band gap", "method": {"name": "HSE06, without phonons or spin–orbit coupling, but for the values that name the coupling", "program": "dft"}, "notes": ["HSE06's band edges were sought on its k-mesh, at points where the ground state's bands lie at or near their edges, and where its own levels pointed to a narrower gap. So a place that symmetry doesn't fix is usually taken from those bands, and is only rough.", "Coordinates of k are in the reciprocal axes of the conventional cell."], "structure": {"cell": {"a": 13.664, "b": 6.426, "c": 9.966, "beta": 121.01}, "sites": [["Sc", "8f", 0.0452, 0.2455, 0.4872], ["Sc", "8f", 0.1409, 0.1172, 0.8445], ["Si", "8f", 0.1812, 0.4024, 0.309], ["O", "8f", 0.0137, 0.0956, 0.8927], ["O", "8f", 0.0814, 0.4718, 0.1346], ["O", "8f", 0.1294, 0.2046, 0.3549], ["O", "8f", 0.2021, 0.156, 0.6878], ["O", "8f", 0.2025, 0.4164, 0.934]], "relaxed_in": "r²SCAN", "starting_structure": "a calculated one from the Materials Project"}, "values": {"band_gap_eV": 6.43, "gap_type": "direct", "valence_top_at": "near k = (0, 0.44, 0)", "conduction_bottom_at": "near k = (0, 0.44, 0)", "least_direct_gap_eV": 6.43, "band_gap_with_spin_orbit_eV": 6.43}, "ground_state": {"method": "r²SCAN", "program": "dft", "energy_above_hull_meV_per_atom": 15, "band_gap_eV": 5.08, "magnetic_order": "none"}, "notes_on_the_results": {"notes": ["The valence bands are as high at the zone-boundary point k = (0.5, 0.5, 0), to within 0.01 eV.", "Spin–orbit coupling doesn't change the gap in r²SCAN on this structure, and so is taken not to change HSE06's."], "on_the_method": {"known_error": "In our tests on 19 crystals other than halides to which it gave over 6 eV, HSE06 missed the measured gap, mostly an edge of absorption, by 0.65 eV on average, and was usually too narrow."}}, "run_times": {"this_property": ["HSE06 single point with band energies (32 atoms, 18 k-points, bands at 5 k-points): 35 s on 16 vCPUs (AMD EPYC).", "r²SCAN+SOC single point with band energies (32 atoms, 30 k-points, with a search for the band edges over many further k-points): 36 s on 16 vCPUs (AMD EPYC).", "Together these used 19 vCPU-minutes.", "Of these, the runs added for a study of the band edges with spin–orbit coupling (methods run: r²SCAN+SOC) used 9.6 vCPU-minutes.", "A calculation may also rest on runs that weren't added for it."]}}